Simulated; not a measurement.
{"film": "amorphous In–Ga–Zn oxide (In:Ga:Zn = 5:1:6)", "defect": "one added H", "method": "Plane-wave PAW DFT in VASP 6.6.1, with the potentials In_d, Ga_d_GW, Zn, O and H, at 450 eV, in a periodic amorphous cell of about 72 metal atoms, made self-consistent at the one k-point (¼, ¼, ¼). Each run begins with a rough one in PBEsol, which in a charged cell gives a BRMIX warning, as it starts from neutral atoms. Every run is a single point at a structure that r²SCAN relaxed in our DFT code, in a cell that a learned potential had quenched. A defect's structure is a minimum from a search about one site. It needn't be the lowest there, nor its charge the stable one. The cell has one defect for about 100 O, and a uniform background cancels any charge. Its O are matched to the perfect film's by the least movement, which also names any vacant site, and a distance from the defect is from the nearest of that site and its H. r²SCAN and LAK are meta-GGAs, and HSE06 is a screened hybrid. A quadrupole coupling, as NMR sees it, is C_Q = eQV_zz/h, where V_zz is the largest principal value in size of the electric field gradient at the nucleus, with the atoms at rest and no spin. η is that tensor's asymmetry, from 0 to 1, and near 1 the sign of C_Q means little. Q is 2.85783 for ²H, −25.58 for ¹⁷O, 772 for ¹¹⁵In, 107 for ⁷¹Ga and 122 for ⁶⁷Zn, in mb (Pyykkö, Mol. Phys. 116, 1328, 2018), the last good to 8%. The cores are frozen, so their polarisation is left out. The atoms described are any H, any hydroxyl's O, the nearest metal to any H on metal and, where electrons are trapped, the nearby metal or pair of metals whose spheres gain most s electrons in r²SCAN. Beside an H, those must also match the metals that hold the electrons in our DFT code. If that leaves no O or no metal, the most changed one is added, which is that within 4 Å whose 1s level the defect moves most, up or down. In, Ga and Zn count as bonded to O within 2.65, 2.35 and 2.5 Å, and to H within 2.45, 2.2 and 2.25, and H to O within 1.3.", "film's_making": "The film is modelled by 7 cubic, periodic and stoichiometric cells of 162 atoms, with no surface and no hydrogen of their own. A learned potential cooled each from a melt, at 10 K/ps from 1,900 to 700 K, at no pressure. 1 more of this film's cells was dropped for beginning to crystallise. r²SCAN relaxed the cells to zero pressure, though a cube keeps a shear stress of about 1 GPa, and aged them: it put a vacancy (neutral, and +2) or a proton at each O, or a hydride beside each metal atom, relaxed, undid that and relaxed again, and kept any form that was over 0.04 eV lower with no O–O or metal–metal bond. A wider search can still find lower ones. A sputtered or ALD film isn't made so, and its structure may differ.", "known_errors": "Against PySCF's r²SCAN with all electrons in 11 small molecules, the gradients at In, Ga and Zn were on average 10 to 12% too small with the usual potentials, and 2 to 4% with semicore ones, which free the next s and p shells. With either they were about 4% too small at O, and 3% too large at H. In four cells of amorphous InGaZnO₄, semicore potentials raised In's by 10%, Ga's by 9% and Zn's by 4%. No value here is corrected for that. In five defects' cells with the usual potentials, a cutoff of 600 eV or four k-points moved an element's in r²SCAN by under 1% on average. No larger cell was tried, and no second code has repeated a film.", "lab_check": "Against seven measured couplings of Zn, Ga and O in crystalline oxides and hydroxides, r²SCAN's median miss was 20%, which misses our bar of 15%, LAK's 20% and HSE06's 18%. r²SCAN's were 20 to 26% too small at three Ga, 43% at the one Zn, and up to 17% too large at three O. With semicore potentials, which we tried afterwards, its median miss was 18%. We found none at In or H, or in a film.", "series": "Quadrupole couplings: added H atoms in amorphous In–Ga–Zn oxide (In:Ga:Zn = 5:1:6)", "cell": {"name": "cell 6, site 120", "atoms_with_no_defect": "In30 Ga6 Zn36 O90", "side_Å": 12.75, "film's_density_g/cm³": 6.14}, "charge": "−1", "hydrogen_is": "H on metal", "atoms_within_4_Å_of_the_defect_or_described_below,_by_their_numbers_in_this_cell,_xyz_in_Å": "H 162: 0.00 0.00 0.00; Zn 46: 0.91 1.24 0.33; In 23: 1.28 -0.19 -2.24; O 148: -0.64 0.52 -2.49; O 120: -1.86 -1.81 -0.60; Zn 37: -1.44 -1.87 1.35; O 106: 2.06 0.39 1.75; O 73: 2.11 -1.61 -0.84; O 77: -1.31 -0.37 2.52; O 155: 2.22 1.42 -1.30; Ga 31: 2.81 -1.03 0.79; Zn 48: 0.52 0.34 3.04; In 10: 0.10 -3.02 -0.87; O 125: 0.39 3.11 0.44; O 90: 0.12 -3.00 1.28; Zn 55: -2.55 0.92 1.87; O 85: -2.48 2.18 0.34; In 4: -2.01 -1.18 -2.55; O 100: 0.16 -2.14 -2.79; Ga 34: -1.36 3.45 -0.23; Zn 45: 1.25 3.23 -1.50", "about_this_form": ["This form came from a search for H on metal, which usually isn't the lowest at this charge: in r²SCAN a hydroxyl beside a metal–metal bond is often lower.", "The film doesn't go back once this defect is undone, so its changes include a lasting rearrangement."], "nuclei": [{"nucleus": "²H of atom 162", "is": "an H on metal", "neighbours_(and_how_many_O_each_metal_has)": "Zn at 1.58 Å (3 O); nearest O at 2.62 and 2.66 Å", "C_Q_MHz": {"r²SCAN": 0.061, "LAK": 0.063, "HSE06": 0.062}, "η": {"r²SCAN": 0.14, "LAK": 0.14, "HSE06": 0.14}}, {"nucleus": "¹⁷O of atom 106", "is": "the most changed O within 4 Å", "neighbours_(and_how_many_O_each_metal_has)": "Ga at 1.87 Å (4 O), Zn at 2.01 Å (4 O), Zn at 2.01 Å (3 O), Zn at 2.02 Å (4 O)", "from_the_defect_Å": 2.73, "in_the_perfect_film": "Ga at 1.82 Å (4 O), Zn at 1.93 Å (4 O), Zn at 1.98 Å (4 O)", "moved_from_there_Å": 0.16, "in_the_perfect_film_in_r²SCAN": {"C_Q_MHz": 3.99, "η": 0.7}, "C_Q_MHz": {"r²SCAN": -3.2, "LAK": -3.11, "HSE06": -3.32}, "η": {"r²SCAN": 0.49, "LAK": 0.46, "HSE06": 0.5}}, {"nucleus": "⁶⁷Zn of atom 46", "is": "the nearest metal to an H on metal", "neighbours": "O at 1.94, 2.01 and 2.10 Å; H at 1.58 Å; nearest metal Zn at 2.73 Å", "from_the_defect_Å": 1.58, "in_the_perfect_film": "O at 1.88, 1.97, 2.02 and 2.09 Å; nearest metal Zn at 2.98 Å", "moved_from_there_Å": 1.9, "in_the_perfect_film_in_r²SCAN": {"C_Q_MHz": -25.9, "η": 0.28}, "C_Q_MHz": {"r²SCAN": -23.4, "LAK": -23.9, "HSE06": -24.9}, "η": {"r²SCAN": 0.8, "LAK": 0.8, "HSE06": 0.75}}], "other_atoms_within_4_Å": {"columns": "the atom (and its neighbours), its distance from the defect in Å, C_Q in MHz in the perfect film in r²SCAN, the same here in r²SCAN, LAK and HSE06, and η here in r²SCAN", "rows": ["In 23 (5 O) 2.58 -121 142 140 149 0.55", "O 148 (In3) 2.62 4.59 5.10 4.73 5.38 0.27", "O 120 (In2Zn2) 2.66 5.91 5.56 5.23 5.78 0.17", "Zn 37 (4 O) 2.72 22.0 22.7 23.1 23.2 0.41", "O 73 (In2Ga2) 2.78 3.03 3.47 3.30 3.59 0.51", "O 77 (Zn4) 2.86 3.02 3.07 2.87 3.15 0.60", "O 155 (In2Zn2) 2.94 -2.50 2.81 2.64 2.97 0.47", "Ga 31 (4 O) 3.09 -9.1 6.4 6.4 6.6 0.59", "Zn 48 (4 O) 3.11 18.5 18.3 18.8 18.5 0.60", "In 10 (6 O) 3.15 -158 -173 -170 -182 0.66", "O 125 (GaZn3, was GaZn2) 3.16 5.15 2.99 2.87 3.09 0.53", "O 90 (InZn3) 3.26 2.51 2.84 2.63 2.99 0.63", "Zn 55 (4 O) 3.30 18.3 20.5 20.9 21.0 0.52", "O 85 (InGaZn) 3.32 5.04 4.90 4.48 5.15 0.47", "In 4 (6 O) 3.46 -329 -314 -313 -332 0.41", "O 100 (In4) 3.52 -3.40 -3.07 -2.81 -3.27 0.39", "Ga 34 (4 O) 3.71 21.1 23.5 23.6 24.4 0.91", "Zn 45 (5 O, was 4 O) 3.78 26.3 -14.2 -14.4 -14.8 0.53"]}, "run_times": ["r²SCAN ground state, with core levels and field gradients, in VASP, 2 runs (162 to 163 atoms): 634 to 647 s each on 16 vCPUs (AMD EPYC, Intel Xeon).", "LAK ground state, with core levels and field gradients, in VASP (163 atoms): 957 s on 16 vCPUs (Intel Xeon).", "HSE06 ground state, with core levels and field gradients, in VASP (163 atoms): 3,759 s on 16 vCPUs (AMD EPYC)."]}